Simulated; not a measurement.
{"series": "Ni(Cp)* (Cp is cyclopentadienyl, C5H5), on the clean faces of conductors", "what_changes": "the face", "about": "These values are gathered from the members' own records, and the series may have further members that aren't given here. A pair of members is compared in the methods that have both. The methods disagree on it if two put it in opposite orders, each by more than any stated margin, and it's otherwise too close to tell if one is within that margin. Signs are counted likewise. A percentage is null where the mean size is within the margin. Agreement between methods doesn't show that they're right.", "quantities": [{"quantity": "the energy of Ni(solid) + 5 CH4(g) → Ni(Cp)* + 7.5 H2(g), in eV", "methods_and_checks": ["Plane-wave PAW DFT. rev-vdW-DF2 made the structures and vibrations, from starts that learned potentials proposed, and r²SCAN+rVV10, optB88-vdW and RPBE are single points on those structures. optB88-vdW is close kin to rev-vdW-DF2, so their agreement shows little, and RPBE has no dispersion, so it binds large fragments too weakly. A star marks what is adsorbed. Each fragment is alone in its cell on a clean face, where a film that grows is crowded and rough. Energies are electronic, with no zero-point energy unless they say so. Against 9 binding energies of H, O and small molecules on Ru, Rh and Ir, derived from measurements, the mean absolute error was 0.33 eV (29% of the mean size) in rev-vdW-DF2, 0.49 (43%) in r²SCAN+rVV10, 0.33 (29%) in optB88-vdW and 0.29 (25%) in RPBE. In rev-vdW-DF2, all of them were too strong. RPBE's error is mostly that of NH₃ and two alkanes, which it binds too weakly or not at all. In rev-vdW-DF2, 7 differences between them of over 0.2 eV (0.61 on average) were 25% off, and 100% had the right sign. So rev-vdW-DF2 missed our pass mark (0.2 eV and 25%, with differences under 50% off and 85% right in sign). Trends between faces are barely tested. No measured case had a halogen, a precursor or a large ligand, or was on Mo or a compound. In all 26 whole reactions that were checked against tabulated enthalpies (of metal halides, carbonyls and RuO₄), all four methods put the way from the gaseous precursor to the film too far uphill, by a mean 1.6 to 1.9 eV a molecule (47% to 57% of the mean size). Their spread doesn't show this error, and how it's shared among the steps is unknown."], "members": [{"member": "Ni(111)", "rev-vdW-DF2": 5.19, "r²SCAN+rVV10": 5.86, "optB88-vdW": 5.14, "RPBE": 6.37}, {"member": "NiAl(100)", "rev-vdW-DF2": 3.52, "r²SCAN+rVV10": 4.1, "optB88-vdW": 3.52, "RPBE": 4.71}, {"member": "NiAl(110)", "rev-vdW-DF2": 4.96, "r²SCAN+rVV10": 5.62, "optB88-vdW": 4.93, "RPBE": 6.16}, {"member": "NiSi(010)", "rev-vdW-DF2": 4.0, "r²SCAN+rVV10": 4.46, "optB88-vdW": 4.13, "RPBE": 5.57}, {"member": "NiSi(111)", "rev-vdW-DF2": 4.07, "r²SCAN+rVV10": 4.61, "optB88-vdW": 4.07, "RPBE": 5.37}, {"member": "NiSi₂(111)", "rev-vdW-DF2": 4.63, "r²SCAN+rVV10": 5.27, "optB88-vdW": 4.64, "RPBE": 5.94}, {"member": "Ni₂Al₃(10-11)", "rev-vdW-DF2": 3.54, "r²SCAN+rVV10": 4.11, "optB88-vdW": 3.5, "RPBE": 4.66}, {"member": "δ-Ni₂Si(100)", "rev-vdW-DF2": 4.21, "r²SCAN+rVV10": 4.84, "optB88-vdW": 4.26, "RPBE": 5.76}], "agreement": {"margin": 0.05, "all methods but RPBE": {"on_each_member's_sign": {"agree": 8, "disagree": 0}, "on_each_pair's_order": {"agree": 26, "disagree": 1, "too_close_to_tell": 1}}, "all methods": {"on_each_member's_sign": {"agree": 8, "disagree": 0}, "on_each_pair's_order": {"agree": 26, "disagree": 1, "too_close_to_tell": 1}}, "r²SCAN+rVV10 against rev-vdW-DF2": {"on_each_member's_sign": {"agree": 8, "disagree": 0}, "on_each_pair's_order": {"agree": 27, "disagree": 0, "too_close_to_tell": 1}, "mean_difference": 0.594, "mean_absolute_difference_as_percent_of_the_mean_size": 13.9, "mean_absolute_difference_in_changes_between_members_as_percent_of_their_mean_size": 11.2}, "optB88-vdW against rev-vdW-DF2": {"on_each_member's_sign": {"agree": 8, "disagree": 0}, "on_each_pair's_order": {"agree": 26, "disagree": 1, "too_close_to_tell": 1}, "mean_difference": 0.00875, "mean_absolute_difference_as_percent_of_the_mean_size": 0.9, "mean_absolute_difference_in_changes_between_members_as_percent_of_their_mean_size": 8.8}, "RPBE against rev-vdW-DF2": {"on_each_member's_sign": {"agree": 8, "disagree": 0}, "on_each_pair's_order": {"agree": 26, "disagree": 1, "too_close_to_tell": 1}, "mean_difference": 1.3, "mean_absolute_difference_as_percent_of_the_mean_size": 30.5, "mean_absolute_difference_in_changes_between_members_as_percent_of_their_mean_size": 26.2}}}]}